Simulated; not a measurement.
{"formula": "ScCu2In", "space_group": "P6_3/mmc", "property": "relaxed structure and formation energy", "method": {"name": "r²SCAN", "program": "dft", "known_error": "On alloys and other crystals with few anions or none in our tests, it missed measured formation enthalpies by 0.05 eV per atom and volumes by 1.5% on average. Its competing phases and elements may have used any of our builds. Put on one zero, their energies agreed within 0.13 meV per atom in nine of ten, but about one magnetic run in fifty ended in another state."}, "notes": ["A learned potential took the relaxation's first steps, and DFT finished it. No distortion of lower symmetry was looked for, except any that an order of spins or orbitals brings, so the crystal may be unstable against one.", "The hull is built from a list of measured and predicted phases of these elements, in the same method. Most of those were relaxed by a learned potential and then loosely by DFT, which in a few left the potential's cell as it was.", "In our tests the cohesive energies of 22 transition metals missed by 0.4 eV per atom on average, and a compound carries its elements' errors in proportion.", "The states at the Fermi level are averaged over about 0.1 eV.", "The formation energy is relative to hcp Sc (ferromagnetic in r²SCAN, unlike the real metal; the moments lower that metal by about 40 meV per Sc atom), fcc Cu and tetragonal In."], "values": {"formation_energy_eV_per_atom": -0.293, "energy_above_hull_meV_per_atom": 73, "cohesive_energy_eV_per_atom": 3.85, "band_gap_eV": 0.0, "states_at_fermi_level_per_eV_per_atom": 0.35, "unenhanced_sommerfeld_coefficient_mJ_per_K2_per_mol_of_atoms": 0.82, "density_g_per_cm3": 7.17, "volume_Å3_per_atom": 16.6, "magnetic_order": "none", "dimensions_of_bonding": 3, "is_polar": false, "nearest_neighbours_Å": {"Cu–Cu": 2.32, "Cu–In": 2.64, "Sc–Cu": 2.7}, "neighbours": {"Sc": "6 Cu at 2.70 Å and 6 In at 3.21 Å", "Cu": "4 Cu (1 at 2.32 and 3 at 2.98 Å), 4 In (1 at 2.64 and 3 at 2.84 Å) and 3 Sc at 2.70 Å", "In": "8 Cu (2 at 2.64 and 6 at 2.84 Å) and 6 Sc at 3.21 Å"}, "shortest_distances_of_other_pairs_Å": {"Sc–Sc": 3.8}, "lowest_mixture_of_other_formulas": [{"formula": "ScCuIn", "space_group": "P-62m", "share_of_atoms": 0.5, "formation_energy_eV_per_atom": -0.431, "structure_is_by_analogy": true}, {"formula": "ScCu4In", "space_group": "F-43m", "share_of_atoms": 0.5, "formation_energy_eV_per_atom": -0.3, "structure_is_from": "the Materials Project"}], "energy_above_that_mixture_meV_per_atom": 73}, "measured": ["Measured on ScInCu2 (Fm-3m): volume 16.09 Å³/atom (diffraction)."], "structure": {"cell": {"a": 4.492, "c": 7.6}, "sites": [["Sc", "2a", 0, 0, 0], ["Cu", "4f", "1/3", "2/3", 0.597], ["In", "2c", "1/3", "2/3", 0.25]], "relaxed_in": "r²SCAN", "before_relaxation": {"source": "a calculated one from the Open Quantum Materials Database", "space_group": "P6_3/mmc", "cell": {"a": 4.516, "c": 7.661}, "sites": [["Sc", "2a", 0, 0, 0], ["Cu", "4f", "1/3", "2/3", 0.5963], ["In", "2c", "1/3", "2/3", 0.25]]}}, "notes_on_the_results": {"notes": ["Another structure of this formula, a measured one (COD 1524629) in space group Fm-3m, lies 64 meV per atom below the crystal. That structure has a formation energy of −0.357 eV per atom and 16.1 Å³ per atom, and is listed with 4 atoms in its primitive cell. On its own mesh of k-points, that structure's gap is zero in r²SCAN.", "No lower state came from starting with parallel or opposed spins."]}, "run_times": {"relaxation_and_ground_state": ["The learned potential PET-MAD, first guess at the structure, which DFT may not use (8 atoms): 13 s on 4 vCPUs (AMD EPYC).", "r²SCAN single point, 9 runs: from 10 s (8 atoms, 320 k-points, light settings) to 52 s (16 atoms, 192 k-points, spin-polarised, light settings) on 4 vCPUs (Intel Xeon), summing to 3.1 min.", "r²SCAN single point, 2 runs (16 atoms, 160 k-points, spin-polarised, light settings): 20 to 28 s each on 16 vCPUs (Intel Xeon).", "r²SCAN relaxation (8 atoms, 405 k-points, 4 steps): 16 s on 4 vCPUs (Intel Xeon).", "r²SCAN single point with band energies (8 atoms, 486 k-points, bands at 155 k-points): 36 s on 4 vCPUs (Intel Xeon).", "Together these used 30 vCPU-minutes."]}}